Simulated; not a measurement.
{"material": "amorphous SiO₂/largely crystalline HfO₂ with an oxide layer of 50% Nb and 50% Tl", "family": "dipole layers between amorphous silica and largely crystalline hafnia", "design": {"dopant": "Nb", "codopant": "Tl", "share": 50}, "added_cations_1e14_per_cm2": {"Nb": 3.63, "Tl": 3.63}, "method": "Learned potentials made this structure. NEP89 quenched the two films, and PET-MAD relaxed them, and then, with every mass set to 25 u, melted the middle of the stack at 5000 K, held it at 3200 K for 4.5 ps, cooled it to 1400 K in 9 ps and then to 100 K, and relaxed it. r²SCAN at 500 eV (PAW, Γ point, dipole correction) then relaxed it for up to 12 steps, towards 0.12 eV/Å. Atoms tagged 0 stayed where the potentials put them, and those tagged 2 moved as one body. The undoped stacks' and crystalline oxides' values were calculated beforehand in the DFT code, with the same PAW files. A threshold shift is the vacuum step of a blank, which is the same stack with a layer of HfO₂, less this stack's.", "check_against_measurements": "This method missed its check: for six elements, differences between mean shifts were 0.32 V off, where 0.25 was allowed and predicting no change gives 0.44. That supports a large change's direction, and not its size. The other quantities are unchecked. No measured shift was compared for Nb. No measured shift was compared for Tl.", "limits": "There is no silicon channel, gate metal or fixed charge, and the layer was put at the interface by hand. The potentials have no explicit long-range electrostatics. PET-MAD's energies favour large dipoles more than r²SCAN's do, so it probably exaggerates differences between layers. The slab's free faces can set its gap. The melt's height is fixed by an assumed volume for each oxide, which the added thickness mostly repeats.", "note": "This is one small glass. Its step scatters from glass to glass by 0.6 to 1.2 V, depending on the layer, so only the mean of many is a prediction. A state's shares are as the DFT code divides it among the atoms, and another division would give other shares.", "zero_of_the_shifts": "The blank only adds HfO₂ to HfO₂, which should shift nothing, yet its vacuum step lies 0.26 ± 0.05 V from that of the stack with no layer, for an unknown cause. So the zero of these shifts is unsure by about that much, and those from the blank were mostly more negative than the measured ones.", "threshold_shift_of_all_cells_V": {"mean": -0.577, "standard_error": 0.077, "cells": 125, "mean_from_the_stack_with_no_layer": -0.313}, "r2SCAN": {"vacuum_step_hafnia_less_silica_eV": -0.834, "slab_gap_eV": 2.812, "highest_filled_state_shares": {"O": 0.69, "Si": 0.04, "Hf": 0.0, "Tl": 0.26, "Nb": 0.0}, "lowest_empty_state_shares": {"O": 0.33, "Si": 0.02, "Hf": 0.03, "Tl": 0.01, "Nb": 0.62}, "threshold_shift_V": -0.594, "largest_force_left_eV_per_angstrom": 0.112, "dopants": {"Nb": {"effective_coordination_number": 4.54, "oxygen_bond_angstrom": 1.916, "share_of_its_oxygens_on_Si": 0.3, "share_of_its_oxygens_on_Hf": 0.6}, "Tl": {"effective_coordination_number": 4.77, "oxygen_bond_angstrom": 2.712, "share_of_its_oxygens_on_Si": 0.72, "share_of_its_oxygens_on_Hf": 0.39}}, "Si_O_Si_bridges": 42, "oxygens_on_one_Si": 12, "O_O_bonds": 0}, "structure_from_the_learned_potentials": {"cell_angstrom": [10.5, 10.5, 29.0], "elements": "O Si Si Si O O O Si O O O Si Si O Si O Si Si Si O Si O O Si O O O Si Si O O O O O Si O O Si O O Si O O O O Si O O Si O O O O Si O Si O O O Si Si O O Si O O O O O O O O O O O O O O O Hf O O O Hf O O O Hf O O Hf O Hf O O O O Hf O O O Hf O O Hf O O Hf Hf Hf O O O Hf O Hf O O O O O Hf Hf Hf Hf O O O Hf Hf O O Hf O O O Hf Hf Hf O Hf O O O O Tl O O O O O O O Nb O Tl Nb Tl Nb Nb O O Tl O", "tags": "00111100000110111001000110100110001110100111110011010100111110001101111012212111111212121221211121122221122121122121221212122111122212221121222111111111111111111111", "positions_angstrom": [[3.377, 3.662, 5.716], [4.443, 4.417, 6.7], [7.317, 6.736, 8.829], [4.93, 9.766, 14.588], [2.424, 7.289, 15.362], [9.208, 6.676, 11.53], [4.053, 10.207, 8.164], [3.452, 9.07, 7.162], [10.32, 10.194, 5.529], [0.429, 7.787, 6.812], [9.6, 4.135, 7.027], [2.897, 8.348, 16.49], [4.45, 10.499, 9.694], [0.727, 4.237, 5.072], [2.866, 1.792, 13.815], [3.088, 0.263, 10.531], [0.011, 7.482, 11.044], [1.226, 7.245, 8.161], [0.24, 4.218, 8.146], [3.844, 2.982, 13.28], [5.361, 7.169, 6.644], [0.87, 9.965, 7.984], [9.397, 2.346, 5.038], [8.585, 9.336, 10.358], [0.706, 1.254, 9.93], [4.699, 8.564, 6.257], [5.148, 3.734, 10.58], [9.644, 3.925, 5.44], [10.428, 0.563, 8.659], [1.194, 6.753, 11.894], [9.07, 10.43, 9.25], [4.219, 6.012, 6.577], [7.773, 5.666, 7.672], [6.551, 6.678, 5.652], [2.068, 1.484, 10.796], [2.685, 2.853, 10.214], [9.881, 4.057, 9.546], [0.819, 9.331, 6.484], [7.54, 2.871, 9.87], [2.749, 7.837, 7.999], [1.814, 3.294, 5.918], [8.158, 8.007, 9.391], [4.028, 0.645, 14.208], [4.11, 9.143, 15.822], [3.315, 7.555, 17.841], [2.763, 6.272, 11.733], [6.019, 4.172, 6.307], [0.948, 5.666, 8.257], [6.144, 2.436, 10.578], [5.441, 1.271, 9.724], [9.992, 1.498, 7.406], [10.0, 9.013, 11.28], [1.41, 1.772, 5.508], [3.749, 4.004, 9.818], [2.364, 9.515, 6.033], [7.235, 5.285, 6.162], [3.18, 5.624, 13.135], [3.084, 5.363, 10.42], [0.58, 7.675, 9.556], [8.415, 4.179, 10.283], [4.962, 8.332, 11.679], [4.112, 3.984, 8.224], [5.928, 7.349, 8.172], [10.37, 1.303, 5.824], [6.06, 7.147, 11.594], [1.933, 1.462, 12.447], [1.483, 3.366, 7.516], [7.522, 9.789, 11.414], [5.149, 9.245, 10.379], [7.447, 5.562, 10.019], [6.322, 2.097, 12.165], [8.346, 4.826, 5.046], [0.246, 9.507, 19.136], [3.412, 5.34, 22.144], [10.411, 0.089, 22.141], [8.673, 9.549, 17.029], [6.91, 7.867, 21.954], [8.222, 5.816, 15.9], [7.007, 3.911, 17.917], [3.389, 6.723, 19.597], [4.976, 2.689, 18.707], [8.669, 1.393, 20.304], [10.336, 1.349, 18.181], [10.412, 3.866, 23.53], [1.748, 9.457, 16.811], [8.66, 2.572, 23.901], [1.234, 3.73, 18.918], [1.661, 1.202, 22.424], [2.582, 1.952, 17.798], [5.16, 7.824, 23.909], [3.412, 3.864, 23.526], [8.782, 3.899, 19.614], [5.163, 1.201, 22.424], [3.538, 4.845, 19.337], [1.524, 6.781, 20.305], [6.279, 4.866, 13.253], [3.41, 2.613, 21.94], [6.942, 7.705, 19.722], [4.808, 3.882, 15.498], [1.665, 5.012, 23.96], [3.411, 0.086, 22.138], [8.661, 6.458, 22.441], [1.66, 2.572, 23.894], [5.093, 0.9, 16.858], [6.942, 7.411, 15.84], [8.662, 10.268, 23.958], [10.412, 5.342, 22.148], [5.852, 2.76, 16.753], [10.41, 9.121, 23.536], [1.292, 3.202, 16.763], [7.201, 6.922, 17.886], [5.161, 2.571, 23.896], [10.404, 2.617, 21.942], [7.064, 2.675, 19.69], [5.162, 5.011, 23.959], [10.247, 7.672, 19.793], [10.402, 7.868, 21.955], [8.658, 7.825, 23.916], [6.032, 9.225, 18.721], [6.91, 2.615, 21.941], [9.925, 3.904, 16.811], [8.661, 1.205, 22.426], [1.679, 0.196, 18.412], [5.163, 6.453, 22.437], [6.913, 3.864, 23.529], [5.254, 6.761, 20.312], [2.248, 4.743, 16.214], [7.719, 7.132, 13.814], [8.672, 5.214, 17.76], [3.411, 9.12, 23.533], [6.913, 5.34, 22.146], [1.662, 10.267, 23.954], [10.333, 2.668, 19.848], [5.16, 10.267, 23.955], [1.658, 7.825, 23.908], [8.663, 5.013, 23.962], [3.602, 5.596, 15.066], [3.102, 2.971, 19.558], [6.911, 9.119, 23.535], [7.286, 1.246, 18.232], [1.661, 6.454, 22.438], [6.912, 0.087, 22.141], [3.409, 7.865, 21.952], [8.587, 6.582, 20.32], [8.468, 9.105, 19.802], [10.278, 7.819, 15.867], [4.806, 9.036, 13.121], [3.482, 7.689, 11.483], [5.547, 1.139, 20.354], [6.805, 2.377, 14.946], [10.088, 6.67, 18.09], [3.463, 10.164, 19.097], [8.409, 4.308, 11.894], [5.144, 0.323, 18.643], [6.456, 9.422, 15.033], [9.832, 4.66, 14.326], [8.839, 10.476, 18.522], [1.743, 9.202, 13.321], [7.518, 6.162, 12.295], [5.725, 3.177, 13.658], [1.847, 2.153, 15.012], [1.642, 1.483, 20.27], [8.363, 0.003, 13.514], [5.25, 6.613, 15.546]]}, "structure_after_r2SCAN": {"cell_angstrom": [10.5, 10.5, 29.0], "elements": "O Si Si Si O O O Si O O O Si Si O Si O Si Si Si O Si O O Si O O O Si Si O O O O O Si O O Si O O Si O O O O Si O O Si O O O O Si O Si O O O Si Si O O Si O O O O O O O O O O O O O O O Hf O O O Hf O O O Hf O O Hf O Hf O O O O Hf O O O Hf O O Hf O O Hf Hf Hf O O O Hf O Hf O O O O O Hf Hf Hf Hf O O O Hf Hf O O Hf O O O Hf Hf Hf O Hf O O O O Tl O O O O O O O Nb O Tl Nb Tl Nb Nb O O Tl O", "tags": "00111100000110111001000110100110001110100111110011010100111110001101111012212111111212121221211121122221122121122121221212122111122212221121222111111111111111111111", "positions_angstrom": [[3.377, 3.662, 5.716], [4.443, 4.417, 6.7], [7.324, 6.75, 8.818], [5.072, 9.851, 14.452], [2.615, 7.326, 15.135], [9.324, 6.565, 11.465], [4.053, 10.207, 8.164], [3.452, 9.07, 7.162], [10.32, 10.194, 5.529], [0.429, 7.787, 6.812], [9.6, 4.135, 7.027], [3.054, 8.37, 16.284], [4.5, 10.567, 9.646], [0.727, 4.237, 5.072], [2.98, 1.841, 13.69], [3.162, 0.346, 10.505], [0.059, 7.478, 11.037], [1.226, 7.245, 8.161], [0.24, 4.218, 8.146], [3.909, 3.059, 13.148], [5.361, 7.169, 6.644], [0.87, 9.965, 7.984], [9.397, 2.346, 5.038], [8.602, 9.327, 10.372], [0.738, 1.256, 9.903], [4.699, 8.564, 6.257], [5.158, 3.777, 10.556], [9.644, 3.925, 5.44], [10.428, 0.563, 8.659], [1.304, 6.838, 11.873], [9.083, 10.435, 9.276], [4.219, 6.012, 6.577], [7.773, 5.666, 7.672], [6.551, 6.678, 5.652], [2.1, 1.534, 10.746], [2.662, 2.93, 10.188], [9.916, 4.035, 9.548], [0.819, 9.331, 6.484], [7.542, 2.925, 9.735], [2.749, 7.837, 7.999], [1.814, 3.294, 5.918], [8.17, 8.014, 9.384], [4.192, 0.731, 14.028], [4.245, 9.238, 15.679], [3.493, 7.565, 17.613], [2.864, 6.371, 11.622], [6.019, 4.172, 6.307], [0.948, 5.666, 8.257], [6.159, 2.484, 10.454], [5.451, 1.36, 9.56], [9.992, 1.498, 7.406], [10.003, 8.986, 11.29], [1.41, 1.772, 5.508], [3.752, 4.052, 9.8], [2.364, 9.515, 6.033], [7.235, 5.285, 6.162], [3.379, 5.702, 12.97], [3.102, 5.444, 10.31], [0.599, 7.705, 9.545], [8.439, 4.179, 10.24], [5.06, 8.393, 11.576], [4.112, 3.984, 8.224], [5.928, 7.349, 8.172], [10.37, 1.303, 5.824], [6.112, 7.173, 11.45], [1.979, 1.514, 12.382], [1.483, 3.366, 7.516], [7.55, 9.766, 11.442], [5.269, 9.358, 10.321], [7.486, 5.575, 9.999], [6.378, 2.075, 12.008], [8.346, 4.826, 5.046], [0.451, 9.586, 18.914], [3.616, 5.374, 21.858], [10.615, 0.123, 21.855], [8.875, 9.584, 16.755], [7.115, 7.901, 21.667], [8.408, 5.89, 15.67], [7.183, 4.007, 17.712], [3.587, 6.731, 19.356], [5.185, 2.7, 18.442], [8.869, 1.419, 20.017], [10.538, 1.394, 17.886], [10.616, 3.9, 23.243], [1.868, 9.44, 16.59], [8.864, 2.606, 23.615], [1.444, 3.773, 18.704], [1.865, 1.237, 22.137], [2.782, 1.997, 17.564], [5.365, 7.859, 23.623], [3.616, 3.899, 23.24], [8.986, 3.932, 19.368], [5.367, 1.236, 22.137], [3.761, 4.861, 19.072], [1.717, 6.806, 20.028], [6.308, 4.939, 13.122], [3.614, 2.648, 21.654], [7.137, 7.77, 19.469], [4.994, 3.91, 15.323], [1.869, 5.046, 23.674], [3.615, 0.121, 21.852], [8.865, 6.492, 22.154], [1.865, 2.606, 23.608], [5.296, 0.962, 16.58], [7.11, 7.492, 15.657], [8.866, 10.303, 23.671], [10.616, 5.376, 21.862], [6.112, 2.806, 16.524], [10.614, 9.156, 23.25], [1.45, 3.266, 16.578], [7.388, 6.964, 17.66], [5.366, 2.605, 23.609], [10.608, 2.651, 21.656], [7.263, 2.726, 19.431], [5.366, 5.045, 23.673], [10.458, 7.734, 19.509], [10.606, 7.903, 21.668], [8.863, 7.86, 23.629], [6.277, 9.291, 18.423], [7.114, 2.649, 21.655], [10.091, 3.973, 16.614], [8.865, 1.239, 22.14], [1.88, 0.243, 18.145], [5.368, 6.488, 22.151], [7.117, 3.898, 23.242], [5.462, 6.798, 20.04], [2.439, 4.78, 16.007], [7.795, 7.222, 13.638], [8.858, 5.297, 17.543], [3.616, 9.154, 23.246], [7.118, 5.374, 21.859], [1.867, 10.301, 23.668], [10.526, 2.697, 19.579], [5.364, 10.301, 23.669], [1.863, 7.86, 23.621], [8.867, 5.047, 23.675], [3.806, 5.64, 14.891], [3.323, 2.994, 19.317], [7.116, 9.154, 23.249], [7.494, 1.327, 17.938], [1.866, 6.489, 22.151], [7.116, 0.121, 21.855], [3.613, 7.899, 21.666], [8.793, 6.626, 20.02], [8.687, 9.144, 19.52], [10.469, 7.833, 15.562], [4.876, 9.045, 13.032], [3.567, 7.785, 11.318], [5.739, 1.161, 20.076], [6.978, 2.422, 14.69], [10.292, 6.767, 17.791], [3.664, 10.176, 18.811], [8.408, 4.268, 11.847], [5.336, 0.364, 18.354], [6.604, 9.508, 14.866], [10.039, 4.682, 14.102], [9.037, 10.523, 18.243], [1.904, 9.258, 13.186], [7.549, 6.175, 12.195], [5.811, 3.208, 13.473], [1.97, 2.155, 14.896], [1.834, 1.505, 19.999], [8.476, 0.139, 13.456], [5.408, 6.702, 15.412]]}, "run_times": ["melt and quench of 2 cells with the learned potential PET-MAD, 64 runs (164 atoms): 2,164 to 11,485 s each on 4 vCPUs (AMD EPYC, Intel Xeon).", "r²SCAN relaxation, 126 runs (164 atoms): 118 to 1,470 s each on 16 vCPUs (AMD EPYC, Intel Xeon).", "HSE06 single point, 4 runs (164 atoms): 446 to 1,003 s each on 16 vCPUs (AMD EPYC, Intel Xeon)."]}